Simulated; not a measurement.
{"formula": "Sr2Pd4Ge3Sb", "space_group": "P-4m2", "property": "relaxed structure and formation energy", "method": {"name": "r²SCAN", "program": "dft", "known_error": "On alloys and other crystals with few anions or none in our tests, it missed measured formation enthalpies by 0.05 eV per atom and volumes by 1.5% on average. Its competing phases and elements may have used any of our builds. Put on one zero, their energies agreed within 0.13 meV per atom in nine of ten, but about one magnetic run in fifty ended in another state."}, "notes": ["A learned potential took the relaxation's first steps, and DFT finished it. No distortion of lower symmetry was looked for, except any that an order of spins or orbitals brings, so the crystal may be unstable against one.", "The values with spin–orbit coupling rest on a further run, with no atom moved. All the others leave it out.", "The hull is built from a list of measured and predicted phases of these elements, in the same method. Most of those were relaxed by a learned potential and then loosely by DFT, which in a few left the potential's cell as it was.", "In our tests the cohesive energies of 22 transition metals missed by 0.4 eV per atom on average, and a compound carries its elements' errors in proportion.", "The states at the Fermi level are averaged over about 0.1 eV.", "A label such as Pd1 counts that element's sites, in the structure's order.", "Our list of phases has no other structure of this formula, so none was compared."], "structure": {"cell": {"a": 4.484, "c": 10.304}, "sites": [["Sr", "2g", 0, 0.5, 0.2448], ["Pd", "1a", 0, 0, 0], ["Pd", "1b", 0.5, 0.5, 0], ["Pd", "2g", 0, 0.5, 0.6399], ["Ge", "1c", 0.5, 0.5, 0.5], ["Ge", "2g", 0, 0.5, 0.8842], ["Sb", "1d", 0, 0, 0.5]], "relaxed_in": "r²SCAN", "before_relaxation": {"source": "a calculated one from the Alexandria database", "space_group": "P-4m2", "cell": {"a": 4.495, "c": 10.481}, "sites": [["Sr", "2g", 0, 0.5, 0.2437], ["Pd", "1a", 0, 0, 0], ["Pd", "1b", 0.5, 0.5, 0], ["Pd", "2g", 0, 0.5, 0.6412], ["Ge", "1c", 0.5, 0.5, 0.5], ["Ge", "2g", 0, 0.5, 0.8834], ["Sb", "1d", 0, 0, 0.5]]}}, "values": {"formation_energy_eV_per_atom": -0.724, "energy_above_hull_meV_per_atom": 32, "cohesive_energy_eV_per_atom": 4.14, "band_gap_eV": 0.0, "states_at_fermi_level_per_eV_per_atom": 0.45, "unenhanced_sommerfeld_coefficient_mJ_per_K2_per_mol_of_atoms": 1.05, "density_g_per_cm3": 7.54, "volume_Å3_per_atom": 20.71, "magnetic_order": "none", "formation_energy_with_spin_orbit_eV_per_atom": -0.721, "band_gap_with_spin_orbit_eV": 0.0, "states_at_fermi_level_with_spin_orbit_per_eV_per_atom": 0.45, "dimensions_of_bonding": 3, "is_polar": false, "nearest_neighbours_Å": {"Pd–Ge": 2.52, "Pd–Sb": 2.67, "Sr–Pd": 3.37}, "neighbours": {"Sr": "8 Pd (4 at 3.37 and 4 at 3.39 Å), 6 Ge (4 at 3.44 and 2 at 3.46 Å) and 2 Sb at 3.46 Å [1 more Ge at 3.72 Å]", "Pd1 and Pd2": "4 Ge at 2.54 Å, 4 Pd at 3.17 Å and 4 Sr at 3.37 Å", "Pd3": "3 Ge (1 at 2.52 and 2 at 2.67 Å), 2 Sb at 2.67 Å and 4 Sr at 3.39 Å", "Ge1": "4 Pd at 2.67 Å, 4 Sb at 3.17 Å and 4 Sr at 3.46 Å [distorted cuboctahedron]", "Ge2": "5 Pd (1 at 2.52 and 4 at 2.54 Å) and 4 Sr at 3.44 Å [1 more Sr at 3.72 Å]", "Sb": "4 Pd at 2.67 Å, 4 Ge at 3.17 Å and 4 Sr at 3.46 Å [distorted cuboctahedron]"}, "shortest_distances_of_other_pairs_Å": {"Ge–Ge": 3.97}, "lowest_mixture_of_other_formulas": [{"formula": "SrPd6Ge4", "space_group": "P-6m2", "share_of_atoms": 0.55, "formation_energy_eV_per_atom": -0.617, "structure_is_from": "Alexandria"}, {"formula": "SrPd2Ge2", "space_group": "I4/mmm", "share_of_atoms": 0.25, "formation_energy_eV_per_atom": -0.731, "structure_is_from": "the Materials Project"}, {"formula": "SrSb", "space_group": "P-62m", "share_of_atoms": 0.2, "formation_energy_eV_per_atom": -1.17, "structure_is_by_analogy": true}], "energy_above_that_mixture_meV_per_atom": 32}, "notes_on_the_results": {"notes": ["The formation energy is relative to fcc Sr (ferromagnetic in r²SCAN, unlike the real metal; the moments lower that metal by about 8 meV per Sr atom), fcc Pd (ferromagnetic in r²SCAN, unlike the real metal; the moments lower that metal by about 10 meV per Pd atom), diamond Ge and rhombohedral Sb.", "No lower state came from starting with parallel spins."]}, "run_times": {"relaxation_and_ground_state": ["The learned potential PET-MAD, first guess at the structure, which DFT may not use (10 atoms): 9 s on 4 vCPUs (AMD EPYC).", "r²SCAN single point, 5 runs (10 atoms): from 13 s (75 k-points, spin-polarised) to 32 s (432 k-points) on 4 vCPUs (AMD EPYC), summing to 1.8 min.", "r²SCAN relaxation (10 atoms, 192 k-points, 6 steps): 17 s on 16 vCPUs (AMD EPYC).", "r²SCAN single point with band energies (10 atoms, 216 k-points, bands at 121 k-points): 21 s on 16 vCPUs (AMD EPYC).", "r²SCAN single point with density of states (10 atoms, 147 k-points, 1,176-point k-mesh for the density of states): 14 s on 16 vCPUs (AMD EPYC).", "r²SCAN+SOC single point with density of states (10 atoms, 147 k-points, 1,176-point k-mesh for the density of states): 46 s on 16 vCPUs (AMD EPYC).", "Together these used 34 vCPU-minutes."]}}